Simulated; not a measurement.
{"formula": "Ti3PO2", "space_group": "P-3m1", "property": "band gap", "method": {"name": "HSE06, without phonons or spin–orbit coupling", "program": "dft", "known_error": "In our tests HSE06 left no gap in two magnets that are measured to have one of about 1 eV or more."}, "notes": ["The calculation keeps the crystal's symmetry, so it could miss a gap that needs orbitals or charges to order, or atoms to pair.", "The remaining notes are on the crystal's structure and ground state.", "Without a U, r²SCAN can turn an insulating oxide or halide with moments into a metal.", "r²SCAN can give a metal moments that are too large, or that the real one lacks, and can choose the wrong order."], "caution": "Some of these results are doubtful; see the notes after them.", "structure": {"cell": {"a": 3.187, "c": 7.95}, "sites": [["Ti", "1a", 0, 0, 0], ["Ti", "2d", "1/3", "2/3", 0.2952], ["P", "1b", 0, 0, 0.5], ["O", "2d", "1/3", "2/3", 0.8588]], "relaxed_in": "r²SCAN", "starting_structure": "a calculated one from the Materials Project"}, "values": {"band_gap_eV": 0.0, "sizes_of_the_largest_moments_within_atomic_spheres_μB": {"Ti": 1.05}}, "ground_state": {"method": "r²SCAN", "program": "dft", "energy_above_hull_meV_per_atom": 360, "band_gap_eV": 0.0, "magnetic_order": "antiferromagnetic"}, "notes_on_the_results": {"notes": ["HSE06's state is the lower of two that were found with the d or f orbitals filled differently, by 17 meV per atom.", "The remaining notes are on the crystal's structure and ground state.", "In its magnetic order, a distortion strains the crystal by up to 0.6% and shifts atoms by up to 0.01 Å, which is averaged out in the structure that is given."]}, "run_times": {"this_property": ["HSE06 single point with band energies, 2 runs (12 atoms, 135 k-points, bands at 17 k-points, spin-polarised): 18 to 29 min each on 16 vCPUs (AMD EPYC).", "PBEsol+U single point, 6 runs (12 atoms, 25 k-points, spin-polarised): 9 to 29 s each on 4 vCPUs (AMD EPYC), summing to 1.9 min.", "PBEsol+U search for the lowest filling of the orbitals (12 atoms, 25 k-points, spin-polarised, light settings): 2.7 min on 4 vCPUs (AMD EPYC).", "Together these used 13 vCPU-hours."]}}